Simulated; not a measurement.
{"formula": "YMgAl2", "space_group": "P4/mmm", "property": "Bader charges", "method": {"name": "r²SCAN, with Bader's analysis of the density", "program": "our DFT code", "known_error": "In our tests on over 100 crystals, our DFT code's and VASP's mean charges of an element differed by 0.01 e in the median, and by about 0.3 e at most, in perchlorates, where our DFT code's match a calculation with all the electrons."}, "notes": ["A Bader charge is not an oxidation state: in a salt it's usually smaller, and in an alloy it also counts how the atoms share the space.", "Our own script averages the atoms' charges, and gives any maximum of the density on a bond between two like atoms of a non-metal or metalloid to those atoms.", "Electrons between the atoms, as in an electride, count as an atom's unless the density has a maximum there."], "values": {"mean_charges_e": {"Y": 1.27, "Mg": 1.4, "Al": -1.34}, "mean_basin_volumes_Å3": {"Y": 17.2, "Mg": 7.4, "Al": 29.4}}, "structure": {"cell": {"a": 4.391, "c": 4.321}, "sites": [["Y", "1a", 0, 0, 0], ["Mg", "1c", 0.5, 0.5, 0], ["Al", "2e", 0, 0.5, 0.5]], "relaxed_in": "r²SCAN", "starting_structure": "a calculated one from the Alexandria database"}, "ground_state": {"method": "r²SCAN", "program": "our DFT code", "energy_above_hull_meV_per_atom": 79, "magnetic_order": "none"}, "run_times": {"this_property": ["Our DFT code, r²SCAN single point with Bader charges (4 atoms, 2,592 k-points): 14 s on 4 vCPUs (AMD EPYC)."]}}